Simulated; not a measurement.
{"formula": "Fe4Ge", "space_group": "I4/m", "property": "phonon-limited electrical resistivity", "method": {"name": "Harmonic phonons and their coupling to each spin's electrons by linear response in PBEsol, without spin–orbit coupling, and then the Boltzmann equation with the spins held in the ground state's order, whose result our own script scales to the converged plasma energies", "program": "dft", "known_error": "It leaves out magnons and disorder of the spins, and in our tests it gave 0.24 to 0.79 times the measured resistivities of seven magnets that are ordered at 300 K, and Fe's current a polarisation of 21%, against 77% measured in a film (arXiv:2412.20531)."}, "notes": ["The mesh of phonons stands for a supercell 12 Å wide.", "The resistivity that is given without an axis is the inverse of the conductivity's mean over directions, any mean free path is a mean too, and each plasma energy a root mean square.", "The current is shared between the spins by Ziman's formula, as if only phonons scattered, and no collision flipped a spin.", "Magnons and disorder of the spins are left out. They add to the resistivity and mix the two spins' currents, the more so the nearer the ordering temperature is, which isn't calculated here.", "A magnet's phonons are interpolated plainly, with no correction from the mesh for the Fermi surface, which can put λ a fifth or more off.", "These numbers are for spins that are held in order, which can itself make directions differ. If the real crystal orders only below 300 K, or not at all, then at 300 K its current isn't polarised, and any disordered moments may scatter more than the phonons do.", "It's in PBEsol since we don't run r²SCAN's linear response on magnets.", "The remaining notes are on the crystal's structure and ground state.", "r²SCAN puts the magnetic metals Cr, Fe and Co too low in energy beside many of their compounds, so one that has been made can seem unstable, most of all where that element is among its competing phases.", "r²SCAN can give a metal moments that are too large, or that the real one lacks, and can choose the wrong order."], "caution": "Some of these results are doubtful; see the notes after them.", "values": {"resistivity_300K_microohm_cm": 18, "resistivity_by_axis_300K_microohm_cm": {"a": 17, "c": 19}, "current_weighted_mean_free_path_300K_nm": 8.6, "currents_spin_polarisation_towards_the_majority_percent": 73, "largest_size_of_that_polarisation_along_any_direction_percent": 75, "carriers_by_spin": {"majority": {"plasma_energy_eV": 3.6, "states_at_fermi_level_per_eV_per_atom": 0.42, "electron_phonon_coupling_lambda": 0.24, "transport_electron_phonon_coupling": 0.24}, "minority": {"plasma_energy_eV": 1.6, "states_at_fermi_level_per_eV_per_atom": 0.23, "electron_phonon_coupling_lambda": 0.31, "transport_electron_phonon_coupling": 0.31}}}, "structure": {"cell": {"a": 6.333, "c": 3.029}, "sites": [["Fe", "8h", 0.1934, 0.3941, 0], ["Ge", "2a", 0, 0, 0]], "relaxed_in": "r²SCAN", "starting_structure": "a calculated one from the Alexandria database"}, "ground_state": {"method": "r²SCAN", "program": "dft", "energy_above_hull_meV_per_atom": 36, "magnetic_order": "ferromagnetic"}, "notes_on_the_results": {"notes": ["The values aren't for the structure given, but for the one to which it relaxes again in PBEsol, where its volume is 6.8% smaller. The moments within its atoms' spheres are 23% below the ground state's, and its net moment is 8.18 μB per formula unit, against the ground state's 10.29.", "Any mean free path isn't scaled to the converged plasma energies, and its convergence wasn't checked. With an eighth of the points on the mesh for the Fermi surface, the resistivity differs by up to 5%. For a spin that carries much of the current, the density of states on the mesh for the Fermi surface is 9% below the converged one, so λ is probably about as much too low. The phonons' own mesh wasn't refined.", "The remaining notes are on the crystal's structure and ground state.", "Another structure of this formula, one built by analogy with a form of Pd₄Ge, in space group P-1, lies 31 meV per atom below the crystal."]}, "run_times": {"this_property": ["PBEsol single point, 2 runs (5 atoms, spin-polarised): 7 s (160 k-points) and 17 s (1,536 k-points) on 4 vCPUs (AMD EPYC).", "PBEsol relaxation (5 atoms, 648 k-points, spin-polarised, 6 steps): 17 s on 4 vCPUs (AMD EPYC).", "PBEsol DFPT electron–phonon coupling with its ground state and Boltzmann resistivity (5 atoms, 648 k-points, 24-point q-mesh, 8,232-point fine k- and q-mesh, spin-polarised): 29 min on 60 vCPUs (Intel Xeon).", "Together these used 29 vCPU-hours."]}}